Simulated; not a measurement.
{"formula": "Li3OBr", "space_group": "Pm-3m", "property": "relaxed structure and formation energy", "method": {"name": "r²SCAN", "program": "dft", "known_error": "On oxides and halides in our tests, it missed measured formation enthalpies by 0.07 eV per atom and volumes by 1% on average. Its competing phases and elements may have used any of our builds. Put on one zero, their energies agreed within 0.13 meV per atom in nine of ten, but about one magnetic run in fifty ended in another state."}, "notes": ["A learned potential took the relaxation's first steps, and DFT finished it. No distortion of lower symmetry was looked for, except any that an order of spins or orbitals brings, so the crystal may be unstable against one.", "The hull is built from a list of measured and predicted phases of these elements, in the same method. Most of those were relaxed by a learned potential and then loosely by DFT, which in a few left the potential's cell as it was.", "The formation energy is relative to bcc Li, O₂ molecules and solid Br₂.", "The gap in r²SCAN is typically 20 to 30% too narrow, by our tests."], "values": {"formation_energy_eV_per_atom": -1.846, "energy_above_hull_meV_per_atom": 40, "cohesive_energy_eV_per_atom": 3.63, "band_gap_eV": 5.17, "gap_is_direct": true, "least_direct_gap_eV": 5.17, "density_g_per_cm3": 3.14, "volume_Å3_per_atom": 12.35, "magnetic_order": "none", "dimensions_of_bonding": 3, "is_polar": false, "nearest_neighbours_Å": {"Li–O": 1.98, "Li–Br": 2.8}, "neighbours": {"Li": "2 O at 1.98 Å (180° apart), 8 Li at 2.80 Å and 4 Br at 2.80 Å [LiO₂Br₄ octahedron]", "O": "6 Li at 1.98 Å", "Br": "12 Li at 2.80 Å"}, "lowest_mixture_of_other_formulas": [{"formula": "Li2O", "space_group": "Fm-3m", "share_of_atoms": 0.6, "formation_energy_eV_per_atom": -1.982, "structure_is_from": "the Materials Project"}, {"formula": "LiBr", "space_group": "P6_3mc", "share_of_atoms": 0.4, "formation_energy_eV_per_atom": -1.743, "structure_is_from": "the Materials Project"}], "energy_above_that_mixture_meV_per_atom": 40}, "measured": ["Measured: volume 13.35 Å³/atom (diffraction)."], "structure": {"cell": {"a": 3.953}, "sites": [["Li", "3c", 0, 0.5, 0.5], ["O", "1b", 0.5, 0.5, 0.5], ["Br", "1a", 0, 0, 0]], "relaxed_in": "r²SCAN", "before_relaxation": {"source": "a calculated one from the Materials Project", "space_group": "Pm-3m", "cell": {"a": 3.949}, "sites": [["Li", "3c", 0, 0.5, 0.5], ["O", "1b", 0.5, 0.5, 0.5], ["Br", "1a", 0, 0, 0]]}}, "notes_on_the_results": {"notes": ["Through its 2 O and 4 Br, Li shares faces with 8 Li, edges with 4 Li, and corners with 22 Li (Li–O/Br–Li 120 to 180°).", "The LiBr in the mixture lies 7 meV per atom below its usual form, which is in space group Fm-3m (COD 9008664).", "Learned potentials relaxed some other structures of this formula and put them higher, and DFT didn't calculate them. The nearest is in space group P6_3/mmc, and is estimated to lie about 100 meV per atom higher.", "The relaxed crystal is itself among the listed phases, one from the Materials Project, and the Materials Project or the COD lists a sample in its space group.", "No moments survive from a start with parallel spins.", "The band gap is direct, at M."]}, "run_times": {"relaxation_and_ground_state": ["r²SCAN single point, 2 runs (5 atoms): 5 s (128 k-points, spin-polarised) and 6 s (686 k-points) on 4 vCPUs (AMD EPYC).", "r²SCAN relaxation (5 atoms, 128 k-points, 5 steps): 6 s on 4 vCPUs (AMD EPYC).", "r²SCAN single point with band energies, 2 runs (5 atoms, 128 k-points): 3 s (bands at 45 k-points) and 4 s (bands at 4 k-points) on 4 vCPUs (AMD EPYC).", "Together these used 96 vCPU-seconds."]}}